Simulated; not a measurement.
{"formula": "Mn2Ge", "space_group": "I4/mmm", "property": "orbital make-up of the electronic states", "method": {"name": "r²SCAN, with Löwdin's projections of the states", "program": "our DFT code", "known_error": "In our tests on 61 crystals, our DFT code and VASP agreed within 0.05 eV on a centre and 1 point on a share nine times in ten, but another choice of orbitals often changes a share by 10 to 60% of itself, and typically moves a centre by 0.1 eV, or by 0.3 for an early metal's d and 0.7 for a metal's p."}, "notes": ["Our DFT code projects the states on free atoms' orbitals, made orthogonal by Löwdin's method, and our own script averages over energy, so counts and shares are approximate.", "A shell's centre is the mean energy of the middle 80% of its filled states, over all its element's atoms, and its marks are the means around their 10% and 90% points. Its count includes its share of the bonds, so a formally empty shell has one too.", "Energies are from the Fermi level, and states are counted down to −12 eV, or −17 for Ge 4s and Ge 4p. A shell may have gaps between its marks, so its centre is a mean and needn't be a level. Weight in a distant band can pull a mark far out, and the centre too.", "Densities of states are of both spins, and are converged to about 5%, except beside narrow peaks and in dips. Those at the Fermi level are averaged over about 0.1 eV, so beside a steep edge they take in its tail.", "The rest of the states lies in shells that aren't named, such as most elements' outer s, or in no orbital, as between the atoms. Most metals' empty p shells aren't projected on, so their neighbours' counts and shares take in part of that weight.", "The remaining notes are on the crystal's structure and ground state.", "r²SCAN can give a metal moments that are too large, or that the real one lacks, and can choose the wrong order.", "r²SCAN's large moments on Mn made several metals' volumes over 5% too large in our tests."], "caution": "The crystal's structure or ground state is in some doubt; see the notes after the results.", "structure": {"cell": {"a": 3.724, "c": 12.814}, "sites": [["Mn", "4c", 0, 0.5, 0], ["Mn", "4e", 0, 0, 0.1666], ["Ge", "4e", 0, 0, 0.3649]], "relaxed_in": "r²SCAN", "starting_structure": "a calculated one from the Alexandria database"}, "values": {"filled_shells": {"Mn 3d": {"electrons_per_atom": 5.7, "centre_eV": -2.72, "lower_mark_eV": -4.5, "upper_mark_eV": -0.8}, "Ge 4s": {"electrons_per_atom": 1.5, "centre_eV": -9.26, "lower_mark_eV": -10.8, "upper_mark_eV": -4.1}, "Ge 4p": {"electrons_per_atom": 3.4, "centre_eV": -3.48, "lower_mark_eV": -5.8, "upper_mark_eV": -0.9}}, "states_at_the_fermi_level_per_eV_per_atom": 0.51, "mean_states_per_eV_per_atom_in_ranges_from_the_fermi_level": {"−1.5 to 0 eV": 0.7, "−0.3 to 0 eV": 0.57, "0 to 0.3 eV": 0.44, "0 to 1.5 eV": 0.63}, "shares_at_the_fermi_level_percent": {"Mn 3d": 74, "Ge 4p": 19, "Ge 4s": 1, "the rest": 6}, "states_at_the_fermi_level_per_eV_per_atom_of_its_element": {"Mn 3d": 0.56, "Ge 4s": 0.009, "Ge 4p": 0.29}}, "ground_state": {"method": "r²SCAN", "program": "our DFT code", "energy_above_hull_meV_per_atom": 25, "magnetic_order": "ferrimagnetic"}, "notes_on_the_results": {"notes": ["Within 1.5 eV of the Fermi level the density of states, per eV and atom and averaged over about 0.1 eV, is highest (0.97) at −1.05 eV. Within 1.5 eV of the Fermi level it is lowest (0.42) at +0.95 eV.", "The remaining notes are on the crystal's structure and ground state.", "Another structure of this formula, one built by analogy with a form of Ni₂Ge, in space group Pnma, lies 11 meV per atom below the crystal.", "In its magnetic order, a distortion shifts atoms by up to 0.02 Å, which is averaged out in the structure that is given."]}, "run_times": {"this_property": ["Our DFT code, r²SCAN single point with density of states (6 atoms, 10×10×10 k-mesh, 18×18×18 k-mesh for the density of states, spin-polarised): 53 s on 16 vCPUs (AMD EPYC)."]}}